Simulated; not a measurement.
{"formula": "BaIrSbO6", "space_group": "P312", "property": "surface energy and band edges", "of": {"face": "(0 0 0 1)", "termination": "half a plane of Ba, with 3 O at 1.77 Å beneath it as cut"}, "method": {"name": "r²SCAN on a slab, with HSE06 for the band edges that are marked so", "program": "dft", "known_error": "Magnets with a gap are untested, and on ten faces of other crystals ionisation energies were on average 0.8 eV too low in r²SCAN and 0.4 eV off in HSE06, and up to 1.7 and 1.1 too low."}, "notes": ["The slab was started in the crystal's magnetic order, and no other was tried at the face.", "The band edges are the crystal's own, and leave out the face's states in the gap.", "The moments are sizes, for each element's outermost atoms, however deep those lie. Each is within a sphere whose radius is about 0.4 of its atom's shortest bond, so a change in that bond at the face changes the value by that alone.", "The cut leaves half of one plane on each side, and a face that ends in a whole plane can have very different values.", "The cut breaks 12.3 Ba–O (2.71 Å) bonds per nm², for the two new faces together.", "The slab's atoms weren't shaken in DFT, so any distortion that orders the orbitals at the face may have been missed. In our tests with a U on six faces whose ions have a choice of orbitals, shaking lowered two surface energies, by 12 and 23%.", "The slab is bare and stoichiometric. A learned potential (PET-OMat) chose its cut and starting positions, from which r²SCAN relaxed it, with its middle held. A reconstruction may have been missed.", "The remaining notes are on the crystal's structure and ground state.", "The ground state's two gaps alone don't show whether spin–orbit coupling has inverted the bands.", "With spin–orbit coupling a gap in r²SCAN is usually too narrow, unless the bands are inverted, so it needn't be nearer the real one than the gap without.", "The magnetic orders were compared without spin–orbit coupling, which is strong on Ir, and can change which is lowest.", "r²SCAN can choose the wrong magnetic order, or give one to a crystal that really has none."], "caution": "Some of these results are doubtful; see the notes after them.", "values": {"surface_energy_J_per_m2": 0.8, "ionisation_energy_eV": 2.92, "electron_affinity_eV": 2.45, "ionisation_energy_hse06_eV": 3.79, "electron_affinity_hse06_eV": 2.14, "gap_at_face_eV": 0.34, "empty_surface_states_below_conduction_bottom_eV": 0.13, "tensile_surface_stress_averaged_over_directions_N_per_m": -0.7, "outer_atoms_move_out_from_slab_middle_A": {"Ba": -0.46}, "moment_within_spheres_of_topmost_atoms_μB": {"Ir": 0.81}, "their_moment_within_spheres_in_the_crystal_μB": {"Ir": 0.85}}, "structure": {"cell": {"a": 5.304, "c": 5.761}, "sites": [["Ba", "1a", 0, 0, 0], ["Ir", "1d", "1/3", "2/3", 0.5], ["Sb", "1f", "2/3", "1/3", 0.5], ["O", "6l", 0.0047, 0.3886, 0.3073]], "relaxed_in": "r²SCAN", "starting_structure": "a calculated one from the Alexandria database", "slab": {"atoms": 72, "thickness_A": 23.0, "surface_cell": {"a": 5.3, "b": 9.19, "gamma": 90.0}}}, "ground_state": {"method": "r²SCAN", "program": "dft", "energy_above_hull_meV_per_atom": 39, "magnetic_order": "antiferromagnetic"}, "notes_on_the_results": {"notes": ["The values leave out spin–orbit coupling, which takes the crystal's gap from 0.47 to 0.21 eV, and can move both band edges. If it inverts the bands, the real face may have states that cross the gap.", "The remaining notes are on the crystal's structure and ground state.", "Without a U, the gap in r²SCAN of a compound with moments on an open d shell can be several times too narrow.", "By the formula's charges, its Ir has four 5d electrons, and in an octahedron spin–orbit coupling usually leaves such an ion with no moment (J = 0). So the real crystal may well have no moments on Ir, and no order of them. In our tests K₂OsBr₆ and Ba₂YIrO₆ kept their moments even with the coupling, though both are really non-magnetic (Warzanowski et al., doi:10.1103/PhysRevB.108.125120, 2023; and Hammerath et al., arXiv:1707.06027, 2017)."]}, "run_times": {"this_property": ["The learned potential PET-OMat, first guess at the structure, which DFT may not use (18 atoms): 12 s on 4 vCPUs (Intel Xeon).", "The learned potential PET-OMat, screening and relaxations of candidate slabs, 4 runs: from 68 s (at most 96 atoms, 1 face) to 6.7 min (at most 200 atoms, 5 faces) on 16 vCPUs, summing to 14 min.", "r²SCAN single point, 18 runs (spin-polarised): from 24 s (36 atoms, 8 k-points, cell with vacuum) to 6.9 min (90 atoms, 55 k-points, cell with vacuum) on 16 vCPUs (AMD EPYC), summing to 43 min.", "r²SCAN single point (18 atoms, 120 k-points, spin-polarised): 85 s on 4 vCPUs (AMD EPYC).", "r²SCAN relaxation in a fixed cell, 9 runs (spin-polarised, cell with vacuum): from 90 s (36 atoms, 15 k-points, 7 steps) to 5.2 min (90 atoms, 28 k-points, 5 steps) on 16 vCPUs (AMD EPYC), summing to 30 min.", "r²SCAN single point with band energies, 4 runs (bands at 22 k-points, spin-polarised, cell with vacuum): from 4.6 min (72 atoms, 24 k-points) to 8.9 min (90 atoms, 55 k-points) on 16 vCPUs (AMD EPYC), summing to 26 min.", "r²SCAN single point with band energies, 2 runs (18 atoms, bands at 1 k-point, spin-polarised): 14 s (32 k-points) and 21 s (75 k-points) on 4 vCPUs (AMD EPYC).", "HSE06 single point with band energies (18 atoms, 32 k-points, bands at 3 k-points, spin-polarised): 72 s on 16 vCPUs (AMD EPYC).", "HSE06 single point, 4 runs (8 k-points, spin-polarised, cell with vacuum): from 3.5 min (36 atoms) to 12 min (54 atoms) on 16 vCPUs (AMD EPYC), summing to 31 min.", "Together these used 39 vCPU-hours.", "These runs were for 4 cuts of its faces together."]}}